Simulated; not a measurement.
{"formula": "MgCd3(SeO3)4", "space_group": "P-1", "property": "effective masses", "method": {"name": "r²SCAN without spin–orbit coupling or phonons, as the bare bands' conductivity masses, averaged over each edge's carriers at 300 K", "program": "The DFT code and BoltzTraP2 26.3.1", "known_error": "We have no test on bands as narrow as its holes', whose masses depend strongly on the functional, and whose real carriers often hop as small polarons, while in our tests the electrons' masses of 12 semiconductors were 8% off HSE06's."}, "notes": ["A carrier's mass is the harmonic mean over directions.", "The distance to the next band is the least at one k-point, among the states within 0.1 eV of the edge.", "Coordinates of k are in the reciprocal axes of the conventional cell.", "The remaining notes are on the crystal's structure and ground state.", "The gap in r²SCAN is typically 20 to 30% too narrow, by our tests."], "structure": {"cell": {"a": 8.289, "b": 8.422, "c": 9.516, "alpha": 86.2, "beta": 64.74, "gamma": 78.7}, "sites": [["Mg", "1a", 0, 0, 0], ["Mg", "1g", 0, 0.5, 0.5], ["Cd", "2i", 0.1689, 0.0321, 0.315], ["Cd", "2i", 0.2582, 0.5933, 0.1431], ["Cd", "2i", 0.3641, 0.2128, 0.9058], ["Se", "2i", 0.0172, 0.668, 0.809], ["Se", "2i", 0.2039, 0.1769, 0.6259], ["Se", "2i", 0.3701, 0.6508, 0.4101], ["Se", "2i", 0.4312, 0.7852, 0.8367], ["O", "2i", 0.0345, 0.3412, 0.6648], ["O", "2i", 0.0421, 0.3139, 0.3438], ["O", "2i", 0.0882, 0.1361, 0.1194], ["O", "2i", 0.1205, 0.0344, 0.5684], ["O", "2i", 0.1412, 0.426, 0.0528], ["O", "2i", 0.1794, 0.1135, 0.8053], ["O", "2i", 0.2159, 0.8199, 0.9809], ["O", "2i", 0.2767, 0.4998, 0.3819], ["O", "2i", 0.3277, 0.7812, 0.2732], ["O", "2i", 0.4066, 0.404, 0.6991], ["O", "2i", 0.4777, 0.052, 0.1562], ["O", "2i", 0.4788, 0.3471, 0.0594]], "relaxed_in": "r²SCAN", "starting_structure": "a measured one from the Crystallography Open Database"}, "values": {"electron_mass_mₑ": 1.9, "electron_masses_by_direction_mₑ": {"at 15° from [10−1]": 1.1, "at 11° from [101]": 2.0, "at 15° from the normal to the ac plane": 4.3}, "electron_density_of_states_mass_mₑ": 3.0, "effective_density_of_conduction_states_at_300_K_per_cm3": 1.3e+20, "conduction_bottom_at": "near k = (0.13, −0.2, 0.08)", "distance_to_the_next_conduction_band_eV": 0.2, "hole_mass_mₑ": 5.5, "hole_masses_by_direction_mₑ": {"at 24° from a": 3.0, "at 22° from [01−1]": 7.3, "at 23° from [011]": 12}, "hole_density_of_states_mass_mₑ": 5.9, "effective_density_of_valence_states_at_300_K_per_cm3": 3.6e+20, "valence_top_at": "zone-boundary point k = (0.5, 0.5, 0.5)", "distance_to_the_next_valence_band_eV": 0.0}, "ground_state": {"method": "r²SCAN", "program": "dft", "energy_above_hull_meV_per_atom": 0, "magnetic_order": "none"}, "run_times": {"this_property": ["r²SCAN single point with band energies, 6 runs (40 atoms, 3×3×3 k-mesh): from 7 s (bands at 1 k-point) to 2.4 min (bands at 320 k-points) on 16 vCPUs (AMD EPYC), summing to 8.2 min.", "BoltzTraP2, band interpolation and Boltzmann transport (40 atoms, 10 bands, 538 irreducible k-points): 9 s on 4 vCPUs (AMD EPYC).", "Together these used 2.2 vCPU-hours."]}}